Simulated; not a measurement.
{"series": "A free film of polar orthorhombic (Pmn2₁) HfO2 with (011) faces, 5 layers of cations thick, bare", "what_changes": "the strain", "about": "These values are gathered from the members' own records, and the series may have further members that aren't given here. A pair of members is compared in the methods that have both. The methods disagree on it if two put it in opposite orders, each by more than any stated margin, and it's otherwise too close to tell if one is within that margin. Signs are counted likewise. A percentage is null where the mean size is within the margin. Agreement between methods doesn't show that they're right.", "quantities": [{"quantity": "the film's energy over the compound's usual crystal, in meV per cation", "methods_and_checks": ["Single points, in VASP unless another code is named, on r²SCAN+rVV10 structures that the learned potential PET-MAD searched, at 0 K with static nuclei. One-shot HSE06 is HSE06's energy and levels on r²SCAN+rVV10's orbitals, without self-consistency. r²SCAN+rVV10's bare surface energies, as means over Wulff shapes, against 17 measured on oxides, nearly all by calorimetry on powders: 28% off on average (our mark is 25%), and 7 are too large in size; the changes between them are 79% off (mark 50%), and 37 of 49 go the right way. This missed our marks. The measurements disagree too: monoclinic ZrO2 has 3.45 J/m² by its heat of solution (Radha et al., 2009), and 1.93 by that of adsorbing water (Drazin and Castro, 2015). r²SCAN+rVV10's shifts of the outer atoms, against 18 from diffraction on TiO2, Al2O3, MgO and ZnO: 64% off on average (our mark is 40%), and 12 are too large in size; 16 of 18 have the right sign. This missed our marks. A search with twice the effort, from another seed, found a lower form, by over 0.02 J/m², in 0 of 40 bare films that keep their phase. The largest gain was 0.00 J/m², or 0% of their mean surface energy. The records give the forms so found, but a film with no such start may have missed as much."], "members": [{"member": "at -3% biaxial strain", "note": "It has left its phase, as it was cut.", "r²SCAN+rVV10": 472.8, "r²SCAN": 420.4, "PBEsol": 387.0, "LDA": 412.6, "one-shot HSE06": 377.8}, {"member": "at -1.5% biaxial strain", "note": "It has left its phase, as it was cut.", "r²SCAN+rVV10": 438.5, "r²SCAN": 378.8, "PBEsol": 353.0, "LDA": 394.4, "one-shot HSE06": 336.8}, {"member": "at its crystal's own lattice", "note": "It has left its phase, as it was cut, and its middle fits the monoclinic (P2₁/c) crystal.", "r²SCAN+rVV10": 438.6, "r²SCAN": 372.7, "PBEsol": 350.7, "LDA": 409.1, "one-shot HSE06": 334.6}, {"member": "at +1.5% biaxial strain", "note": "It has left its phase, as it was cut, and its middle fits the monoclinic (P2₁/c) crystal.", "r²SCAN+rVV10": 479.0, "r²SCAN": 407.1, "PBEsol": 389.9, "LDA": 469.6, "one-shot HSE06": 372.3}, {"member": "with its lattice free", "note": "It has left its phase, as it was cut, and its middle fits the monoclinic (P2₁/c) crystal. DFT relaxed no start in that phase.", "r²SCAN+rVV10": 400.2, "r²SCAN": 338.5, "PBEsol": 311.2, "LDA": 357.8, "one-shot HSE06": 300.3}], "agreement": {"margin": 3.0, "all methods": {"on_each_member's_sign": {"agree": 5, "disagree": 0}, "on_each_pair's_order": {"agree": 8, "disagree": 2}}, "r²SCAN against r²SCAN+rVV10": {"on_each_member's_sign": {"agree": 5, "disagree": 0}, "on_each_pair's_order": {"agree": 8, "disagree": 1, "too_close_to_tell": 1}, "mean_difference": -62.3, "mean_absolute_difference_as_percent_of_the_mean_size": 14.0, "mean_absolute_difference_in_changes_between_members_as_percent_of_their_mean_size": 23.6}, "PBEsol against r²SCAN+rVV10": {"on_each_member's_sign": {"agree": 5, "disagree": 0}, "on_each_pair's_order": {"agree": 8, "disagree": 0, "too_close_to_tell": 2}, "mean_difference": -87.5, "mean_absolute_difference_as_percent_of_the_mean_size": 19.6, "mean_absolute_difference_in_changes_between_members_as_percent_of_their_mean_size": 5.4}, "LDA against r²SCAN+rVV10": {"on_each_member's_sign": {"agree": 5, "disagree": 0}, "on_each_pair's_order": {"agree": 9, "disagree": 0, "too_close_to_tell": 1}, "mean_difference": -37.1, "mean_absolute_difference_as_percent_of_the_mean_size": 8.3, "mean_absolute_difference_in_changes_between_members_as_percent_of_their_mean_size": 60.6}, "one-shot HSE06 against r²SCAN+rVV10": {"on_each_member's_sign": {"agree": 5, "disagree": 0}, "on_each_pair's_order": {"agree": 8, "disagree": 1, "too_close_to_tell": 1}, "mean_difference": -101.0, "mean_absolute_difference_as_percent_of_the_mean_size": 22.8, "mean_absolute_difference_in_changes_between_members_as_percent_of_their_mean_size": 14.3}}}, {"quantity": "the film's gap, in eV", "methods_and_checks": ["Single points, in VASP unless another code is named, on r²SCAN+rVV10 structures that the learned potential PET-MAD searched, at 0 K with static nuclei. One-shot HSE06 is HSE06's energy and levels on r²SCAN+rVV10's orbitals, without self-consistency. The crystals' ionisation energies in HSE06, one-shot or self-consistent, against 9 from photoemission on oxides and GaN: 7% off on average (our mark is 10%), and 3 are too large in size; the changes between them are 71% off (mark 50%), and 24 of 27 go the right way. This missed our marks. A search with twice the effort, from another seed, found a lower form, by over 0.02 J/m², in 0 of 40 bare films that keep their phase. The largest gain was 0.00 J/m², or 0% of their mean surface energy. The records give the forms so found, but a film with no such start may have missed as much. One-shot gaps are wider than self-consistent ones by 10% in TiO2, 32% in CeO2, and within 5% of them in our other compounds that had both."], "members": [{"member": "at -3% biaxial strain", "note": "It has left its phase, as it was cut.", "r²SCAN+rVV10": 4.49, "one-shot HSE06": 5.74}, {"member": "at -1.5% biaxial strain", "note": "It has left its phase, as it was cut.", "r²SCAN+rVV10": 4.45, "one-shot HSE06": 5.69}, {"member": "at its crystal's own lattice", "note": "It has left its phase, as it was cut, and its middle fits the monoclinic (P2₁/c) crystal.", "r²SCAN+rVV10": 4.25, "one-shot HSE06": 5.47}, {"member": "at +1.5% biaxial strain", "note": "It has left its phase, as it was cut, and its middle fits the monoclinic (P2₁/c) crystal.", "r²SCAN+rVV10": 4.28, "one-shot HSE06": 5.5}, {"member": "with its lattice free", "note": "It has left its phase, as it was cut, and its middle fits the monoclinic (P2₁/c) crystal. DFT relaxed no start in that phase.", "r²SCAN+rVV10": 4.18, "one-shot HSE06": 5.4}], "agreement": {"margin": 0.05, "one-shot HSE06 against r²SCAN+rVV10": {"on_each_member's_sign": {"agree": 5, "disagree": 0}, "on_each_pair's_order": {"agree": 8, "disagree": 0, "too_close_to_tell": 2}, "mean_difference": 1.23, "mean_absolute_difference_as_percent_of_the_mean_size": 28.4, "mean_absolute_difference_in_changes_between_members_as_percent_of_their_mean_size": 9.8}}}, {"quantity": "the vacuum's level beside the polarisation's negative face, over that beside its positive one, in eV", "methods_and_checks": ["Single points, in VASP unless another code is named, on r²SCAN+rVV10 structures that the learned potential PET-MAD searched, at 0 K with static nuclei. One-shot HSE06 is HSE06's energy and levels on r²SCAN+rVV10's orbitals, without self-consistency. It hasn't been checked against measurements. A search with twice the effort, from another seed, found a lower form, by over 0.02 J/m², in 0 of 40 bare films that keep their phase. The largest gain was 0.00 J/m², or 0% of their mean surface energy. The records give the forms so found, but a film with no such start may have missed as much."], "members": [{"member": "at -3% biaxial strain", "note": "It has left its phase, as it was cut.", "r²SCAN+rVV10": 0.0, "r²SCAN": 0.0, "PBEsol": 0.0, "LDA": 0.0}, {"member": "at -1.5% biaxial strain", "note": "It has left its phase, as it was cut.", "r²SCAN+rVV10": 0.0, "r²SCAN": 0.0, "PBEsol": 0.0, "LDA": 0.0}, {"member": "at its crystal's own lattice", "note": "It has left its phase, as it was cut, and its middle fits the monoclinic (P2₁/c) crystal.", "r²SCAN+rVV10": 0.0, "r²SCAN": 0.0, "PBEsol": 0.0, "LDA": 0.0}, {"member": "at +1.5% biaxial strain", "note": "It has left its phase, as it was cut, and its middle fits the monoclinic (P2₁/c) crystal.", "r²SCAN+rVV10": 0.0, "r²SCAN": 0.0, "PBEsol": 0.0, "LDA": 0.0}, {"member": "with its lattice free", "note": "It has left its phase, as it was cut, and its middle fits the monoclinic (P2₁/c) crystal. DFT relaxed no start in that phase.", "r²SCAN+rVV10": 0.0, "r²SCAN": 0.0, "PBEsol": 0.0, "LDA": 0.0}], "agreement": {"margin": 0.05, "all methods": {"on_each_member's_sign": {"agree": 0, "disagree": 0, "too_close_to_tell": 5}, "on_each_pair's_order": {"agree": 0, "disagree": 0, "too_close_to_tell": 10}}, "r²SCAN against r²SCAN+rVV10": {"on_each_member's_sign": {"agree": 0, "disagree": 0, "too_close_to_tell": 5}, "on_each_pair's_order": {"agree": 0, "disagree": 0, "too_close_to_tell": 10}, "mean_difference": 0.0, "mean_absolute_difference_as_percent_of_the_mean_size": null, "mean_absolute_difference_in_changes_between_members_as_percent_of_their_mean_size": null}, "PBEsol against r²SCAN+rVV10": {"on_each_member's_sign": {"agree": 0, "disagree": 0, "too_close_to_tell": 5}, "on_each_pair's_order": {"agree": 0, "disagree": 0, "too_close_to_tell": 10}, "mean_difference": 0.0, "mean_absolute_difference_as_percent_of_the_mean_size": null, "mean_absolute_difference_in_changes_between_members_as_percent_of_their_mean_size": null}, "LDA against r²SCAN+rVV10": {"on_each_member's_sign": {"agree": 0, "disagree": 0, "too_close_to_tell": 5}, "on_each_pair's_order": {"agree": 0, "disagree": 0, "too_close_to_tell": 10}, "mean_difference": 0.0, "mean_absolute_difference_as_percent_of_the_mean_size": null, "mean_absolute_difference_in_changes_between_members_as_percent_of_their_mean_size": null}}}]}